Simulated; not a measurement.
{"formula": "Na3AgU2S6", "space_group": "C2/m", "property": "orbital make-up of the electronic states", "method": {"name": "r²SCAN, with Löwdin's projections of the states", "program": "our DFT code", "known_error": "In our tests on 61 crystals, our DFT code and VASP agreed within 0.05 eV on a centre and 1 point on a share nine times in ten, but another choice of orbitals often changes a share by 10 to 60% of itself, and typically moves a centre by 0.1 eV, or by 0.3 for an early metal's d and 0.7 for a metal's p."}, "notes": ["Our DFT code projects the states on free atoms' orbitals, made orthogonal by Löwdin's method, and our own script averages over energy, so counts and shares are approximate.", "A shell's centre is the mean energy of the middle 80% of its filled states, over all its element's atoms, and its marks are the means around their 10% and 90% points. Its count includes its share of the bonds, so a formally empty shell has one too.", "Energies are from the Fermi level, and states are counted down to −12 eV, or −17 for U 6d and S 3p. A shell may have gaps between its marks, so its centre is a mean and needn't be a level. Weight in a distant band can pull a mark far out, and the centre too.", "In reality the 5f states of U are much changed by spin–orbit coupling and by correlation, which are left out, so their figures are only a rough guide.", "Densities of states are of both spins, and are converged to about 5%, except beside narrow peaks and in dips. Those at the Fermi level are averaged over about 0.1 eV, so beside a steep edge they take in its tail.", "The rest of the states lies in shells that aren't named, such as most elements' outer s, or in no orbital, as between the atoms. Most metals' empty p shells aren't projected on, so their neighbours' counts and shares take in part of that weight.", "The d shell of U is wide enough to take in part of the neighbours' states, so its weight in the filled states and at the Fermi level can be too high.", "The remaining notes are on the crystal's structure and ground state.", "A partly filled 5f shell has several states in r²SCAN, and a calculation can end in one that is up to 0.1 eV per atom above the lowest, with another gap and another ranking of the magnetic orders.", "The ground state's moments on uranium are the spins alone, without the orbital moments that spin–orbit coupling brings. The real moments on uranium, and their order, may be quite different, or they may vanish.", "r²SCAN puts the filled 5f levels of uranium too high and the empty ones too low, which can close a gap, and then makes its magnetic order unreliable.", "The ground state's two gaps alone don't show whether spin–orbit coupling has inverted the bands.", "r²SCAN can give a metal moments that are too large, or that the real one lacks, and can choose the wrong order."], "caution": "The crystal's structure or ground state is in some doubt; see the notes after the results.", "values": {"filled_shells": {"Ag 4d": {"electrons_per_atom": 9.9, "centre_eV": -3.84, "lower_mark_eV": -4.6, "upper_mark_eV": -2.1}, "U 6d": {"electrons_per_atom": 2.4, "centre_eV": null, "lower_mark_eV": null, "upper_mark_eV": -2.6}, "U 5f": {"electrons_per_atom": 2.9, "centre_eV": -1.21, "lower_mark_eV": -3.0, "upper_mark_eV": -0.3}, "S 3p": {"electrons_per_atom": 4.7, "centre_eV": -3.31, "lower_mark_eV": -4.6, "upper_mark_eV": -2.0}}, "states_at_the_fermi_level_per_eV_per_atom": 0.15, "mean_states_per_eV_per_atom_in_ranges_from_the_fermi_level": {"−1.5 to 0 eV": 0.25, "−0.3 to 0 eV": 0.19, "0 to 0.3 eV": 0.21, "0 to 1.5 eV": 0.78}, "shares_at_the_fermi_level_percent": {"U 5f": 80, "S 3p": 11, "U 6d": 6, "the rest": 3}, "states_at_the_fermi_level_per_eV_per_atom_of_its_element": {"Ag 4d": 0.003, "U 6d": 0.056, "U 5f": 0.7, "S 3p": 0.032}}, "structure": {"cell": {"a": 6.901, "b": 11.925, "c": 7.006, "beta": 109.2}, "sites": [["Na", "2a", 0, 0, 0], ["Na", "4g", 0, 0.341, 0], ["Ag", "2d", 0, 0.5, 0.5], ["U", "4h", 0, 0.1674, 0.5], ["S", "4i", 0.2259, 0, 0.7311], ["S", "8j", 0.2468, 0.1756, 0.2694]], "relaxed_in": "r²SCAN", "starting_structure": "a calculated one from the Alexandria database"}, "ground_state": {"method": "r²SCAN", "program": "our DFT code", "energy_above_hull_meV_per_atom": 7, "magnetic_order": "ferromagnetic", "kind_of_order_is_decided_in_this_method": false}, "notes_on_the_results": {"notes": ["Part of U 6d lies far down, among the s bands, which pull its lower mark down to −13.1 eV, and can pull its centre too, which comes out at −5.32 eV, so neither is given as a value.", "Within 1.5 eV of the Fermi level the density of states, per eV and atom and averaged over about 0.1 eV, is highest (2.67) at +1.45 eV. Unaveraged, it is under 0.002, as in a gap or a very light band, from about −1.43 to −0.93 eV.", "The remaining notes are on the crystal's structure and ground state.", "The magnetic order is undecided, since the lowest states are too close to rank with confidence.", "The ground state's bands, in r²SCAN, touch or overlap only slightly, and that functional can close a real gap."]}, "run_times": {"this_property": ["Our DFT code, r²SCAN single point with density of states (12 atoms, 6×6×6 k-mesh, 1,440-point k-mesh for the density of states, spin-polarised): 75 s on 16 vCPUs (AMD EPYC)."]}}